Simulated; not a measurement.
{"formula": "Sr2SnF8", "space_group": "Cm", "property": "spin–orbit splittings at the band edges", "method": {"name": "r²SCAN with spin–orbit coupling", "program": "dft", "known_error": "In our tests on 11 semiconductors with no atom heavier than tellurium, r²SCAN's split-off energies were typically 5% under the measured ones (in Carrier and Wei, arXiv:cond-mat/0403409), while its gaps are usually too narrow, and its spin splittings have had only one test against measurement (Sakano et al., arXiv:1205.3005)."}, "notes": ["The bands, and so the gap, were made self-consistent with spin–orbit coupling, with no atom moved.", "The remaining notes are on the crystal's structure and ground state.", "The gap of a halide in r²SCAN is typically 25 to 35% too narrow, by our tests."], "values": {"r²SCAN_gap_without_the_coupling_eV": 5.31, "r²SCAN_gap_with_the_coupling_eV": 5.31, "valence_top_at": "Γ", "conduction_bottom_at": "Γ", "valence_spin_splitting_meV": 2, "valence_spin_splitting_coefficient_α_eV_Å": "under 0.05", "conduction_spin_splitting_meV": 0, "conduction_spin_splitting_coefficient_α_eV_Å": "under 0.05"}, "structure": {"cell": {"a": 6.252, "b": 14.396, "c": 4.02, "beta": 125.55}, "sites": [["Sr", "4b", 0, 0.1691, 0], ["Sn", "2a", 0.4877, 0, 0.0624], ["F", "2a", 0.1696, 0, 0.0897], ["F", "2a", 0.6237, 0, 0.6804], ["F", "4b", 0.0042, 0.2716, 0.4955], ["F", "4b", 0.2699, 0.4039, 0.3077], ["F", "4b", 0.2839, 0.1106, 0.7415]], "relaxed_in": "r²SCAN", "starting_structure": "a calculated one from the Alexandria database"}, "ground_state": {"method": "r²SCAN", "program": "dft", "energy_above_hull_meV_per_atom": 36, "magnetic_order": "none"}, "notes_on_the_results": {"notes": ["Without the coupling, neither edge is a threefold level that lies clear of the other bands, so no split-off energy is given.", "Spins at the valence edge: the band's two branches lie 2.3 meV apart. The edge lies 0.073 Å⁻¹ from Γ, where time reversal makes them meet, and under 1 meV higher than the band there. Near Γ they have no splitting that is linear in k, or one with a coefficient under 0.05 eV Å. The fit gives about 0.018, which is too small to be resolved here.", "Spins at the conduction edge: the band's two branches lie within 1 meV of each other. Near Γ they have no splitting that is linear in k, or one with a coefficient under 0.05 eV Å. The fit gives about 0.005, which is too small to be resolved here.", "The remaining notes are on the crystal's structure and ground state.", "Another structure of this formula, one from Alexandria in space group C2/m, lies 28 meV per atom below the crystal."]}, "run_times": {"this_property": ["r²SCAN+SOC single point with band energies (11 atoms, 72 k-points, with a search for the band edges over many further k-points): 25 s on 16 vCPUs (AMD EPYC)."]}}